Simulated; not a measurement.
{"formula": "Al4(P2S6)3", "space_group": "C2", "property": "large polarons", "method": {"name": "r²SCAN+rVV10, by Fröhlich's model and Feynman's solution of it, from the band masses, the Born charges and the vibrations at Γ, with the response to a field in r²SCAN", "program": "dft", "known_error": "In our tests on six simple semiconductors and halides, the electrons' coupling lay within 20% of the value that follows from measurements in five (listed by Devreese, arXiv:cond-mat/0004497) and was half of it in CuCl (whose measured phonon we took from memory), and holes, edges of d or f bands and compounds of Pb, Bi or Po weren't tested."}, "notes": ["Masses are in electron masses, at the polar phonons' energy from each band edge, and α is the Fröhlich coupling. The model leaves out short-range forces, which can trap a carrier whatever its α.", "The remaining notes are on the crystal's structure and ground state.", "The gap in r²SCAN+rVV10 is typically 20 to 30% too narrow, by our tests."], "structure": {"cell": {"a": 17.579, "b": 10.152, "c": 6.72, "beta": 106.93}, "sites": [["Al", "2a", 0, 0, 0], ["Al", "2a", 0, 0.3489, 0], ["Al", "4c", 0.1741, 0.5222, 0.0011], ["P", "4c", 0.015, 0.6827, 0.1686], ["P", "4c", 0.1462, 0.1757, 0.8327], ["P", "4c", 0.1881, 0.1874, 0.1693], ["S", "4c", 0.08, 0.8466, 0.2535], ["S", "4c", 0.0773, 0.0158, 0.7556], ["S", "4c", 0.0784, 0.1773, 0.2327], ["S", "4c", 0.0853, 0.5127, 0.2326], ["S", "4c", 0.087, 0.6712, 0.7557], ["S", "4c", 0.0859, 0.3555, 0.7675], ["S", "4c", 0.246, 0.3584, 0.2469], ["S", "4c", 0.2467, 0.1782, 0.7478], ["S", "4c", 0.2485, 0.5214, 0.7483]], "relaxed_in": "r²SCAN+rVV10", "starting_structure": "a calculated one from the Materials Project"}, "values": {"electron_frohlich_coupling": 0.974, "electron_polaron_binding_meV": 43, "electron_polaron_mass_m_e": 0.93, "hole_frohlich_coupling": null, "hole_polaron_binding_meV": null, "hole_polaron_mass_m_e": null, "mean_longitudinal_polar_phonon_meV": 43}, "ground_state": {"method": "r²SCAN+rVV10", "program": "dft", "energy_above_hull_meV_per_atom": 0, "magnetic_order": "none"}, "notes_on_the_results": {"notes": ["ε∞ is 5.70 and ε₀ is 8.98, and 1/ε∞ − 1/ε₀, as a mean over directions, is 0.0603. The longitudinal polar modes that screen most lie between 31 and 78 meV.", "Electrons: the conductivity mass is 0.73, and α uses ⟨√m⟩² = 0.89, over 2 bands. Summed over the polar modes, α is 0.97, and with a mean phonon of 43 meV the length √(ħ/2mω) is 9.9 Å. The polaron is bound by 42.9 meV, and its mass is 0.93. With the band's anisotropy, the coupling adds to the polaron's mass, to first order, as α = 1.32 would in a round band. By direction and band, the masses run from about 0.34 to 8.9 or more, so one mass stands for them only roughly.", "Holes: the conductivity mass is 1.2, and α uses ⟨√m⟩² = 1.5. Summed over the polar modes, α is 1.26, and with a mean phonon of 44 meV the length √(ħ/2mω) is 7.5 Å. The polaron is bound by 55.6 meV, and its mass is 1.7. With the band's anisotropy, the coupling adds to the polaron's mass, to first order, as α = 1.81 would in a round band. By direction and band, the masses run from about 0.71 to 32 or more, so one mass stands for them only roughly. The band is no ellipsoid, and by a rough estimate its warping could change the polaron's mass by a tenth to a fifth. None of these numbers for the holes counts as a value, since in some directions their band turns back short of the energy at which its mass is fitted, so that the fitted masses jump from one direction to the next.", "Each band within 0.12 eV of an edge is calculated out to 0.4 Å⁻¹ from it, and interpolated smoothly between the calculated directions. The conductivity mass is from the carriers' mean squared speed in those bands, by Boltzmann's weights. Their kT is set to two fifths of the phonons' energy, so that a parabolic band's current would be carried at that energy.", "For the coupling and the range of masses, a band is taken as a parabola in each direction, which understates α and the polaron's mass where it flattens further out. Where it doesn't reach the phonons' energy, the parabola is fitted where it comes nearest to that, and is rough. In the coupling, a split-off band counts by its Boltzmann factor at 300 K, or is left out if it's over 0.04 eV away and flat in some direction. A polaron's mass is the conductivity mass times the factor that Feynman's whole solution gives for the ellipsoid that best fits its band."]}, "run_times": {"this_property": ["r²SCAN+rVV10 finite-difference Γ-point phonons with their ground state (28 atoms, 32 k-points): 9.4 min on 16 vCPUs (AMD EPYC).", "r²SCAN DFPT permittivity and Born charges with their ground state (28 atoms, 32 k-points, further k-points of its own for the field's response): 67 s on 16 vCPUs (AMD EPYC).", "r²SCAN+rVV10 single point with band energies, 3 runs (28 atoms, 24 k-points): from 42 s (bands at 105 k-points) to 2.3 min (bands at 197 k-points) on 16 vCPUs, summing to 4.2 min.", "Together these used 3.9 vCPU-hours."]}}